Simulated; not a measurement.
{"formula": "LaZr2F11", "space_group": "Ibam", "property": "Seebeck coefficient against doping and temperature", "of": {"carriers": "electrons"}, "method": {"name": "Boltzmann equation at a constant relaxation time, on HSE06's bands with spin–orbit coupling", "program": "The DFT code and BoltzTraP2 26.3.1", "known_error": "In our only tests with gaps over 1 eV in r²SCAN, on three oxides and TiCoSb, whose gaps reach 2.2 eV, it fell short of all 14 measured coefficients, typically by a third. Our tests had bands that were fitted to HSE06's levels at fewer k-points."}, "notes": ["Each mass is that of one parabolic band with as many electrons and the same conductivity or Seebeck coefficient.", "While one sign of carrier conducts, the coefficient depends on how the relaxation time changes with energy, and not on its length. The second set of values has scattering in proportion to the density of states, which in doped crystals missed measurements by more, nearly always falling short, and sometimes had the wrong sign.", "The highest power factor is sought among the dopings of 10¹⁷ to 10²¹ per cm³ that give the coefficient the carriers' own sign, and leave the Fermi level within 0.5 eV of the gap.", "Doping only moves the Fermi level in the static crystal's bands, which is crude at 10²¹ per cm³. Phonon drag and polarons are left out, and whether the crystal can be so doped or so heated isn't calculated.", "The remaining notes are on the crystal's structure and ground state.", "The gap of a halide in r²SCAN is typically 25 to 35% too narrow, by our tests."], "caution": "Some of these results are doubtful; see the notes after them.", "structure": {"cell": {"a": 7.811, "b": 10.144, "c": 11.139}, "sites": [["La", "4a", 0, 0, 0.25], ["Zr", "8j", 0.1317, 0.3195, 0], ["F", "4d", 0.5, 0, 0], ["F", "8j", 0.1306, 0.7197, 0], ["F", "16k", 0.1027, 0.1869, 0.1353], ["F", "16k", 0.2371, 0.0772, 0.3725]], "relaxed_in": "r²SCAN", "starting_structure": "a calculated one from the Materials Project"}, "values": {"net_doping_per_cm3": [1e+18, 1e+19, 1e+20, 1e+21], "seebeck_coefficient_microvolt_per_K": {"300 K": [-686, -487, -290, -104], "600 K": [-745, -546, -348, -150], "900 K": [-773, -574, -376, -176]}, "seebeck_coefficient_with_scattering_by_density_of_states_microvolt_per_K": {"300 K": [-665, -467, -270, -85], "600 K": [-722, -523, -325, -125], "900 K": [-749, -550, -352, -151]}, "seebeck_coefficient_by_axis_microvolt_per_K": {"a": {"300 K": [-684, -486, -288, -105], "600 K": [-746, -548, -350, -152], "900 K": [-771, -572, -374, -172]}, "b": {"300 K": [-685, -487, -289, -97], "600 K": [-736, -537, -339, -138], "900 K": [-768, -570, -371, -173]}, "c": {"300 K": [-775, -577, -387, -203], "600 K": [-839, -640, -441, -227], "900 K": [-838, -639, -440, -231]}}, "conductivity_over_relaxation_time_1e18_per_ohm_m_s": {"300 K": [0.0095, 0.094, 0.94, 9.1], "600 K": [0.0085, 0.085, 0.84, 7.9], "900 K": [0.007, 0.07, 0.7, 6.4]}, "conductivity_over_relaxation_time_by_axis_1e18_per_ohm_m_s": {"a": {"300 K": [0.015, 0.15, 1.5, 15], "600 K": [0.014, 0.14, 1.4, 13], "900 K": [0.011, 0.11, 1.1, 10]}, "b": {"300 K": [0.013, 0.13, 1.3, 12], "600 K": [0.011, 0.11, 1.1, 9.6], "900 K": [0.0086, 0.086, 0.85, 7.6]}, "c": {"300 K": [0.00039, 0.0039, 0.04, 0.71], "600 K": [0.0008, 0.008, 0.082, 1.0], "900 K": [0.00097, 0.0097, 0.098, 1.1]}}, "fermi_level_above_the_conduction_band_bottom_eV": {"300 K": [-0.15, -0.09, -0.03, 0.07], "600 K": [-0.34, -0.22, -0.1, 0.04], "900 K": [-0.56, -0.38, -0.2, 0.0]}, "conductivity_mass_in_electron_masses": {"300 K": [3.0, 3.0, 3.0, 3.1], "600 K": [3.3, 3.3, 3.3, 3.6], "900 K": [4.0, 4.0, 4.0, 4.4]}, "seebeck_mass_in_electron_masses": {"300 K": [4.4, 4.4, 4.4, 3.8], "600 K": [3.5, 3.5, 3.5, 3.0], "900 K": [2.9, 2.9, 2.9, 2.6]}, "highest_power_factor_over_relaxation_time_1e10_W_per_m_K2_s": {"300 K": 11, "600 K": 18, "900 K": 20}, "doping_at_that_power_factor_per_cm3": {"300 K": 5e+20, "600 K": 7e+20, "900 K": 8e+20}, "seebeck_coefficient_at_that_power_factor_microvolt_per_K": {"300 K": -163, "600 K": -183, "900 K": -192}, "gap_of_these_bands_eV": 8.3}, "ground_state": {"method": "r²SCAN", "program": "dft", "energy_above_hull_meV_per_atom": 11, "magnetic_order": "none"}, "notes_on_the_results": {"notes": ["HSE06's levels were calculated at every k-point. A rough fit to them, from r²SCAN's bands, served only to choose the first of those k-points.", "The bands have a gap of 8.30 eV, against a gap of 6.71 eV in r²SCAN with spin–orbit coupling. HSE06 places f bands only roughly, so these results would be unreliable if the narrow f bands of La lay near a band edge, which this calculation doesn't tell.", "Within 0.3 eV of their bottom, the conduction bands have minima at Γ (one valley), at Γ (one valley, 0.07 eV higher) and at a point near k = (0, 0.43, 0) (2 valleys, 0.28 eV higher). Here k is in the reciprocal axes of the conventional cell. Valleys with a barrier of under 15 meV between them count as one. Where two bands cross, the interpolation can make the crossing look like a valley.", "The sums count the calculated bands' states within 1.2 eV of the band edges, with BoltzTraP2's limit on the Fermi function's argument (fd._FD_XMAX) set to 60. For the second set, our script finds the mean squared velocity at each energy in bins of 0.005 meV, on up to eight randomly shifted k-meshes.", "BoltzTraP2 interpolated the bands from 84 k-points that symmetry leaves distinct, and misses further points near the edges by about 1 meV. As a check, the sums were repeated with those further points in the interpolation, with other random shifts. That changes the given tables of Seebeck coefficients and conductivities by 1% or less, with a coefficient's size taken as at least 86 μV/K and at most 500.", "The values without an axis are for grains of all orientations side by side. It can conduct under 5% as well along c as it does at best, so the coefficient there is of little use."]}, "run_times": {"this_property": ["r²SCAN+SOC single point with band energies, 4 runs (28 atoms, 3×3×3 k-mesh): from 21 s (bands at 6 k-points) to 67 s (bands at 50 k-points) on 16 vCPUs (AMD EPYC), summing to 3.0 min.", "Gaussian-process model of a hybrid's correction to the bands, 5 runs: 1 to 3 s each on 4 vCPUs (AMD EPYC), summing to 11 s.", "HSE06+SOC single point with band energies, 9 runs (28 atoms, 16 k-points, bands at 6 k-points, light settings): 1.9 to 2.3 min each on 32 vCPUs (AMD EPYC), summing to 19 min.", "HSE06+SOC single point with band energies, 5 runs (28 atoms, 16 k-points, light settings): from 8.4 min to 18 min (both of those: bands at 24 k-points) on 32 vCPUs (Intel Xeon), summing to 63 min.", "BoltzTraP2, band interpolation and Boltzmann transport, 2 runs (28 atoms, 39 bands): 70 s (84 irreducible k-points) and 1.7 min (116 irreducible k-points) on 4 vCPUs (Intel Xeon).", "BoltzTraP2, band interpolation and search for valleys (28 atoms, 39 bands, 84 irreducible k-points): 3 s on 4 vCPUs (Intel Xeon).", "Together these used 45 vCPU-hours."]}}